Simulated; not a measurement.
{"formula": "Ca4(CN2)N2", "space_group": "Pnma", "property": "point defect", "of": {"defect": "interstitial Li"}, "method": {"name": "r²SCAN supercell at one k-point, searched from several starting structures in PBEsol, corrected for its size, and set against HSE06's band edges", "program": "VASP 6.6.1, with our DFT code for the band edges and the permittivity, and pydefect 0.10.1 for the correction"}, "notes": ["Charges from +1 to −1 were calculated, in a supercell of 108 atoms whose images lie 10.7 Å apart. There, at one mean-value k-point, away from Γ, VASP relaxed seven defect structures with PBEsol, and then, with r²SCAN, the best at each charge that the defect held. A relaxation stops, often at its first step in the second functional, once it is predicted to gain under 4 meV more in the first or 8 meV in the second, and that gain is counted. One that runs out of steps may have up to 50 meV left. The size correction (after Kumagai and Oba) uses a static permittivity of 14.1 to 16.0 by axis.", "Only its likeliest places were calculated, so a lower one may have been missed. Only the nearest neighbours are listed, so longer bonds may be left out. HSE06 often makes so wide a gap too narrow, by a few tenths of an eV or, in the widest, by over 2 eV, so levels may lie further from one edge or both than is given, and one just inside the true gap may be missed. The edges' error also passes into the formation energies of charged states, and of those with a shallow or localised carrier.", "The remaining notes are on the crystal's structure and ground state.", "The gap in r²SCAN is typically 20 to 30% too narrow, by our tests."], "caution": "Some of these results are doubtful; see the notes after them.", "structure": {"cell": {"a": 11.414, "b": 3.555, "c": 13.841}, "sites": [["Ca", "4c", 0.1133, 0.25, 0.1718], ["Ca", "4c", 0.1403, 0.25, 0.7605], ["Ca", "4c", 0.3764, 0.25, 0.8845], ["Ca", "4c", 0.3797, 0.25, 0.46], ["C", "4c", 0.3603, 0.25, 0.0873], ["N", "4c", 0.2332, 0.25, 0.3154], ["N", "4c", 0.2672, 0.25, 0.0423], ["N", "4c", 0.4543, 0.25, 0.1318], ["N", "4c", 0.5003, 0.25, 0.6167]], "relaxed_in": "r²SCAN", "starting_structure": "a calculated one from the Materials Project"}, "values": {"host_band_gap_eV": 2.79, "stable_charges": null, "transition_levels": [{"charges": "+1/0", "above_valence_band_eV": null, "below_conduction_band_eV": null}], "formation_energy_with_fermi_level_at_valence_band_top_eV": {"+1": -0.41, "0": null}, "formation_energy_with_fermi_level_in_mid_gap_eV": null, "growth_for_these_energies": {"favours_the_defect": "most", "chemical_potentials_from_elements_at_0_K_eV": {"Li": -0.11}, "in_equilibrium_with": ["solid LiCaN from the Materials Project", "solid LiCaC₂N from our own calculations"]}, "unpaired_electrons": {"+1": 0, "0": 1}}, "ground_state": {"method": "r²SCAN", "program": "our DFT code", "energy_above_hull_meV_per_atom": 0, "magnetic_order": "none"}, "notes_on_the_results": {"notes": ["Aligned by the mean electrostatic potential, HSE06's valence-band top lies 0.48 eV below r²SCAN's, and its conduction-band bottom 0.16 eV above r²SCAN's, whose gap is 2.14 eV with the supercell's settings. Unless it is said below, a deep level stays put while those edges move, so its depth changes by that edge's shift.", "At a charge of +1, it has 4 N at 2.03 to 2.44 Å and 2 C at 2.32 Å, and one N atom has moved 0.9 Å towards it. At a charge of −1, it has 3 N at 1.88 to 2.15 Å and 2 C at 2.07 to 2.14 Å. At a charge of 0 the defect has the localised electron. 26% of its orbital is on one N, with 24% on another N and 21% on one C nearby. The first N's bond to C, of 1.24 Å, lengthens by 0.06 Å, its bond to Li, of 2.05 Å, shortens by 0.18 Å, and its 3 bonds to Ca, of 2.62 to 2.93 Å, shorten by between 0.05 and 0.48 Å. At one C, the angle between its two bonds closes from 174° to 144°.", "From its element at 0 K, whatever else that would form, it costs 0.11 eV less.", "The following capture's numbers are only for information, and aren't settled, since the energy of one of its two charges isn't. At a charge of 0 the defect can capture a hole from the valence-band top, which frees 1.97 eV. The atoms then move, by 4.0 amu^½ Å in mass-weighted distance, and give 1.34 eV to phonons, so the emission peaks at 0.63 eV. Of that relaxation, 0.20 eV is the correction for the cell's size, mostly for the ions' polarisation beyond it. The motion and its forces are only those within the cell. By the forces that set off that motion, the phonons' mean energy is 81 meV, and so the Huang–Rhys factor is 17. That makes the band 0.77 eV wide at half its height in the cold, and 0.81 eV at 300 K. The two states' parabolas cross 0.07 eV up, which is the classical barrier to capture without light. Any error in HSE06's gap passes into these energies.", "At a charge of −1 the defect has more electrons than its kind usually holds. The extra electrons may be trapped on the host's atoms beside it, and no run shows whether they would be lower if trapped far away.", "At a charge of 0 the electron is loosely trapped. In our tests such ones came out up to 1.1 eV deeper than in HSE06, so that charge's energy and levels aren't settled. A charge more negative than 0 would be unusual for this defect, and isn't counted. That charge may be the lowest in mid-gap, so the energy there isn't settled. Whether a charge more negative than 0 is stable isn't known, since that turns on an energy that this method can't give.", "These numbers aren't settled, and are only for information. The charges that came out stable are +1, 0 and −1. With the Fermi level at the valence-band top, the formation energy came out at 1.56 eV at a charge of 0 and 3.56 eV at −1. A localised carrier's energy is from an orbital of the distorted cell without it, and moves with its band edge from r²SCAN to HSE06. Counted from the valence-band top, the runs put the level (+1/0) at 1.97 eV and the level (0/−1) at 2.00 eV. In mid-gap the formation energy came out at 0.98 eV.", "N₂ is taken as no richer than at 1000 K and 1 bar, and all else is at 0 K. With the Fermi level less than 0.41 eV above the valence-band top its energy is below zero, so it would form until it had pushed the Fermi level back."], "on_the_method": {"known_error": "This sort of defect wasn't checked systematically, but donors' levels deeper than 0.1 eV were 0.4 eV from measured ones on average, and anion vacancies' 0.6 eV; formation energies were 0.5 eV off for Schottky and Frenkel pairs, nearly all in halides, and a like calculation of neutral oxygen vacancies was 0.8 eV off."}}, "run_times": {"this_property": ["Our DFT code, r²SCAN single point (36 atoms, 20 k-points): 26 s on 4 vCPUs (Intel Xeon Platinum 8259CL).", "Our DFT code, HSE06 single point with band energies (36 atoms, 24 k-points, bands at 1 k-point): 2.7 min on 32 vCPUs (Intel Xeon).", "Our DFT code, r²SCAN single point with band energies (36 atoms, 48 k-points, bands at 4 k-points): 22 s on 4 vCPUs (AMD EPYC 9R45).", "Our DFT code, r²SCAN DFPT Γ-point phonons, permittivity and Born charges with their ground state (36 atoms, 28 k-points, further k-points of its own for the field's response): 89 s on 16 vCPUs (AMD EPYC).", "pydefect, finite-size charge corrections, 14 runs: 2 to 12 s each on 4 vCPUs (AMD EPYC), summing to 59 s.", "Its runs, timed or not, include those on the perfect crystal, and any on an element, but not those behind its hull of competing phases."]}}